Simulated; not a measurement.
{"formula": "CaCu2F8", "space_group": "I422", "property": "band gap", "method": {"name": "HSE06, without phonons or spin–orbit coupling, but for the values that name the coupling", "program": "dft", "known_error": "In our one test on a compound with trivalent Cu, Ag or Au, the mixed-valent AgO, HSE06's gap was a few tenths of an eV narrower than the measured one, though it often overstates other metals' gaps between d levels."}, "notes": ["If this gap lies between the filled and the empty d levels of Cu, HSE06 may overstate it, since in pyrite it sets such levels over 1 eV farther apart than GW does (Zhang and Jiang, 2021, Front. Chem. 9, 747972).", "Coordinates of k are in the reciprocal axes of the conventional cell."], "structure": {"cell": {"a": 5.328, "c": 10.213}, "sites": [["Ca", "2a", 0, 0, 0], ["Cu", "4d", 0, 0.5, 0.25], ["F", "16k", 0.1607, 0.327, 0.8698]], "relaxed_in": "r²SCAN", "starting_structure": "a calculated one from the Open Quantum Materials Database"}, "values": {"band_gap_eV": 3.85, "gap_type": "indirect", "valence_top_at": "zone-boundary point k = (0, 0, 1)", "conduction_bottom_at": "zone-boundary point k = (0.5, 0.5, 0)", "least_direct_gap_eV": 4.0, "least_direct_gap_at": "zone-boundary point k = (0.5, 0.5, 0)", "band_gap_with_spin_orbit_eV": 3.83}, "ground_state": {"method": "r²SCAN", "program": "dft", "energy_above_hull_meV_per_atom": 75, "band_gap_eV": 1.76, "magnetic_order": "none"}, "notes_on_the_results": {"notes": ["The gap with spin–orbit coupling is HSE06's, less the 0.02 eV that the coupling takes from the gap in r²SCAN on this structure.", "In hindsight, the test on AgO probably shows no error of HSE06's.", "The remaining notes are on the crystal's structure and ground state.", "The crystal's relaxation began in space group P1 with 11 atoms in the primitive cell, and ended within 0.03 Å of the higher symmetry of space group I422."]}, "run_times": {"this_property": ["HSE06 single point with band energies (11 atoms, 75 k-points, bands at 5 k-points): 31 s on 16 vCPUs (AMD EPYC).", "r²SCAN+SOC single point with band energies (11 atoms, 72 k-points, with a search for the band edges over many further k-points): 29 s on 16 vCPUs (AMD EPYC).", "Together these used 16 vCPU-minutes.", "Of these, the runs added for a study of the band edges with spin–orbit coupling (methods run: r²SCAN+SOC) used 7.7 vCPU-minutes.", "A calculation may also rest on runs that weren't added for it."]}}